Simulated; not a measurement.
{"formula": "FrPbSb", "space_group": "C2/m", "property": "band gap", "method": {"name": "HSE06, without phonons or spin–orbit coupling, but for the values that name the coupling", "program": "dft", "known_error": "In our tests HSE06 closed several narrow gaps, of up to 0.3 eV, and an optical one of 0.75 eV. A zero can also be false where the real crystal has a lower symmetry."}, "notes": ["The remaining notes are on the crystal's structure and ground state.", "Nearly all the compounds of Fr from which the hull is built are copies of like elements' compounds, so a missing competing phase is likelier than usual."], "structure": {"cell": {"a": 14.419, "b": 4.591, "c": 9.062, "beta": 120.89}, "sites": [["Fr", "4i", 0.0575, 0, 0.3256], ["Pb", "4i", 0.3343, 0, 0.9385], ["Sb", "4i", 0.3133, 0, 0.2606]], "relaxed_in": "r²SCAN+rVV10", "starting_structure": "a guess, made by putting other elements into another crystal's structure, with its cell estimated from like compounds, by learned potentials and a fit to DFT's volumes"}, "values": {"band_gap_eV": 0.0, "band_gap_with_spin_orbit_eV": 0.0}, "ground_state": {"method": "r²SCAN+rVV10", "program": "dft", "energy_above_hull_meV_per_atom": 0, "band_gap_eV": 0.0, "band_gap_with_spin_orbit_eV": 0.0, "magnetic_order": "none"}, "notes_on_the_results": {"notes": ["The valence and conduction bands overlap, by at least 0.29 eV.", "When HSE06 is made self-consistent with spin–orbit coupling, any gap is still under 0.05 eV."]}, "run_times": {"this_property": ["HSE06 single point with band energies (6 atoms, 72 k-points, bands at 5 k-points): 28 s on 16 vCPUs (Intel Xeon).", "HSE06+SOC single point with band energies (6 atoms, 72 k-points, bands at 2 k-points): 2.1 h on 32 vCPUs (Intel Xeon).", "Together these used 67 vCPU-hours."]}}